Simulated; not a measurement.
{"material": "Ir(111) on ZrO₂(101) (tetragonal zirconia structure)", "family": "metal films on oxides and halides", "design": {"metal": "Ir(111)", "substrate": "t-ZrO2(101)"}, "interface": "Ir(111) on ZrO₂(101) (tetragonal zirconia structure)", "metal_structure": "fcc", "model": "A clean film on a clean face, at 0 K. It is strained to a common cell with at least six of its atoms to a layer, and never to a smaller one or a multiple of that, even where the two lattices match, so it usually meets the face at many different sites. The work of adhesion is the work to part them, or twice the metal's surface energy if that is less. The contact angle follows from it by the Young–Dupré equation.", "method": "r²SCAN+rVV10 with PAW at 450 eV, in the DFT code. The learned potential PET-MAD searched for the face's reconstruction and the film's placing, and DFT relaxed the lowest that it found, with the ceramic's lower half held and the film's outer layers rigid. There is no dipole correction. Each material's crystal and surface energy, and an insulator's band edges, were calculated once beforehand, and aren't among this design's timed runs.", "check_against_measurements": {"summary": "The work of adhesion was compared with published wetting, mostly read at second hand (Harding 1970, Ogino 1973, Li 1992, Gladkikh 2015, and others). Nearly all is of liquid drops, whose works were divided by 0.78, the median ratio of the liquids' measured tensions to the calculated surface energies. On 46 pairs, changes were 0.73 J/m² off, against 0.84 for predicting none, but changes of substrate alone were no better than predicting none, and Fe, Co and Ni on silica came out about 1 J/m² too low. So the least change is supported only for a change of metal. A single contact angle, fitted to all pairs, does better, at 0.60. Pairs that reacted in the laboratory were left out, though some are allowed here, such as Ti on MgO. The angle was not scored, and the height and the barrier are unchecked. Three pairs that were found later, on Y₂O₃ and BaTiO₃, were missed by 0.4 to 0.6 J/m², and leave those figures nearly as they are. Only 16 of the listed crystals were compared, so the rest are unchecked, as are films of Sb, Bi and compounds.", "properties": {"work of adhesion": {"bar": "missed, with an error in a change of 0.73 J/m² where at most 0.45 was allowed, and 73% of signs right where 80% were needed", "least_change_taken_as_resolved": "0.8 J/m²"}}, "failed": {"a work of adhesion's change between two substrates": "an error in a change of 0.68 J/m², against a bar of 0.45 and 0.60 for predicting no change"}}, "work_of_adhesion_J_per_m2": 1.47, "work_to_part_J_per_m2": 1.47, "work_to_part_before_sides_relax_J_per_m2": 1.95, "work_to_part_by_PET_MAD_J_per_m2": 0.96, "contact_angle_degrees": 120, "metal_surface_energy_J_per_m2": 2.91, "ceramic_surface_energy_mean_of_both_faces_J_per_m2": 1.48, "first_layer_above_highest_ceramic_atom_angstrom": 2.06, "first_layer_to_nearest_ceramic_atom": {"Ir–O": {"least_angstrom": 2.07, "mean_angstrom": 2.68}, "Ir–Zr": {"least_angstrom": 2.73, "mean_angstrom": 3.22}}, "in_the_top_angstrom_of_a_cell_of_the_bare_face": "2 O and 2 Zr", "area_angstrom2": 45.4, "film_principal_strains": [0.0175, 0.0019], "angle_as_laid_between_film_shortest_in_plane_bond_and_face_shortest_repeat_degrees": 19.4, "k_mesh": [4, 4, 1], "electron_barrier_with_HSE06_edges_eV": 2.42, "ceramic_HSE06_gap_on_its_mesh_eV": 5.71, "barrier_range_over_the_middle_atoms_eV": 0.77, "barrier_definition": "The bulk's HSE06 conduction edge, lined up on the electrostatic potential at the slab's middle atoms, less the slab's r²SCAN+rVV10 Fermi level. The range is the span of those atoms' line-ups. That span is between single sites of a thin, relaxed slab, and isn't the mean's error. In 173 test designs the innermost atoms alone moved the mean by at most about 0.25 eV.", "bulk_HSE06_and_r2SCAN_edges_seconds_on_16_CPUs": 43, "structure_relaxed_by_PET_MAD": {"cell_angstrom": [[0.0, -7.187, 0.0], [6.321, -3.593, 0.0], [0.0, 0.0, 27.392]], "elements": ["O", "O", "O", "O", "Zr", "Zr", "Zr", "Zr", "O", "O", "O", "O", "O", "O", "O", "O", "Zr", "Zr", "Zr", "Zr", "O", "O", "O", "O", "O", "O", "O", "O", "Zr", "Zr", "Zr", "Zr", "O", "O", "O", "O", "Ir", "Ir", "Ir", "Ir", "Ir", "Ir", "Ir", "Ir", "Ir", "Ir", "Ir", "Ir", "Ir", "Ir", "Ir", "Ir", "Ir", "Ir", "Ir", "Ir", "Ir", "Ir", "Ir", "Ir", "Ir", "Ir", "Ir", "Ir"], "positions_angstrom": [[5.3, -5.202, 5.5], [5.3, -8.796, 5.5], [1.806, -7.143, 5.751], [1.806, -3.549, 5.751], [0.832, -5.314, 6.36], [0.832, -1.721, 6.36], [4.074, -7.261, 6.455], [4.074, -3.668, 6.455], [3.239, -5.397, 7.049], [3.239, -8.99, 7.049], [5.955, -7.078, 7.276], [5.955, -3.484, 7.276], [1.065, -5.293, 8.438], [1.065, -1.7, 8.438], [3.822, -7.187, 8.737], [3.822, -3.594, 8.737], [2.968, -5.39, 9.327], [2.968, -1.797, 9.327], [6.129, -7.187, 9.327], [6.129, -3.594, 9.327], [5.227, -5.378, 9.739], [5.29, -8.978, 10.064], [1.692, -7.044, 10.23], [1.688, -3.582, 10.234], [3.22, -5.296, 11.528], [3.069, -8.915, 11.359], [5.815, -7.035, 11.736], [5.88, -3.724, 11.748], [4.991, -5.386, 12.579], [5.044, -8.969, 12.258], [1.822, -7.178, 12.275], [1.893, -3.574, 12.278], [0.887, -5.355, 12.654], [1.089, -1.83, 13.112], [3.658, -7.319, 13.235], [3.792, -3.256, 13.22], [4.045, -10.001, 15.253], [3.159, -7.358, 15.266], [2.22, -12.017, 15.381], [1.281, -9.449, 15.23], [6.739, -10.467, 15.371], [5.842, -15.095, 15.364], [4.95, -12.528, 15.329], [3.717, -11.495, 17.522], [2.821, -8.932, 17.428], [1.931, -6.386, 17.514], [1.021, -10.959, 17.508], [6.439, -12.008, 17.526], [5.501, -9.449, 17.508], [4.624, -14.07, 17.529], [3.416, -13.045, 19.678], [2.513, -10.478, 19.678], [1.61, -7.911, 19.678], [0.707, -5.344, 19.678], [6.125, -13.558, 19.678], [5.222, -10.991, 19.678], [4.319, -8.425, 19.678], [4.018, -9.965, 21.892], [3.115, -7.398, 21.892], [2.212, -12.018, 21.892], [1.309, -9.451, 21.892], [6.727, -10.478, 21.892], [5.824, -15.098, 21.892], [4.921, -12.531, 21.892]]}, "structure_relaxed_by_DFT": {"cell_angstrom": [[0.0, -7.187, 0.0], [6.321, -3.593, 0.0], [0.0, 0.0, 27.392]], "elements": ["O", "O", "O", "O", "Zr", "Zr", "Zr", "Zr", "O", "O", "O", "O", "O", "O", "O", "O", "Zr", "Zr", "Zr", "Zr", "O", "O", "O", "O", "O", "O", "O", "O", "Zr", "Zr", "Zr", "Zr", "O", "O", "O", "O", "Ir", "Ir", "Ir", "Ir", "Ir", "Ir", "Ir", "Ir", "Ir", "Ir", "Ir", "Ir", "Ir", "Ir", "Ir", "Ir", "Ir", "Ir", "Ir", "Ir", "Ir", "Ir", "Ir", "Ir", "Ir", "Ir", "Ir", "Ir"], "positions_angstrom": [[5.3, -5.202, 5.5], [5.3, -8.796, 5.5], [1.806, -7.143, 5.751], [1.806, -3.549, 5.751], [0.832, -5.314, 6.36], [0.832, -1.721, 6.36], [4.074, -7.261, 6.455], [4.074, -3.668, 6.455], [3.239, -5.397, 7.049], [3.239, -8.99, 7.049], [5.955, -7.078, 7.276], [5.955, -3.484, 7.276], [1.065, -5.293, 8.438], [1.065, -1.7, 8.438], [3.822, -7.187, 8.737], [3.822, -3.594, 8.737], [2.968, -5.39, 9.327], [2.968, -1.797, 9.327], [6.129, -7.187, 9.327], [6.129, -3.594, 9.327], [5.226, -5.378, 9.738], [5.283, -8.978, 10.035], [1.701, -7.06, 10.212], [1.694, -3.578, 10.22], [3.224, -5.295, 11.513], [3.077, -8.924, 11.35], [5.811, -7.043, 11.702], [5.881, -3.721, 11.719], [5.006, -5.39, 12.566], [5.049, -8.965, 12.238], [1.82, -7.182, 12.254], [1.908, -3.588, 12.259], [0.897, -5.359, 12.603], [1.081, -1.847, 13.075], [3.649, -7.321, 13.202], [3.809, -3.246, 13.197], [4.05, -10.01, 15.215], [3.167, -7.356, 15.219], [2.21, -12.022, 15.304], [1.28, -9.44, 15.189], [6.741, -10.459, 15.297], [5.85, -15.104, 15.291], [4.951, -12.53, 15.29], [3.719, -11.499, 17.452], [2.824, -8.937, 17.373], [1.934, -6.391, 17.438], [1.032, -10.97, 17.434], [6.449, -12.016, 17.456], [5.504, -9.449, 17.43], [4.627, -14.077, 17.457], [3.425, -13.05, 19.61], [2.522, -10.483, 19.61], [1.619, -7.916, 19.61], [0.716, -5.35, 19.61], [6.134, -13.563, 19.61], [5.231, -10.996, 19.61], [4.328, -8.43, 19.61], [4.027, -9.97, 21.823], [3.124, -7.403, 21.823], [2.221, -12.023, 21.823], [1.318, -9.456, 21.823], [6.736, -10.483, 21.823], [5.833, -15.103, 21.823], [4.93, -12.536, 21.823]]}, "run_times": ["search of a film's placings with PET-MAD (64 atoms): 42 s on 16 vCPUs (AMD EPYC).", "r²SCAN+rVV10 relaxation of a slab, 5 runs (28 to 64 atoms): 22 to 214 s each on 16 vCPUs (AMD EPYC, Intel Xeon).", "r²SCAN+rVV10 levels of a slab (64 atoms): 33 s on 16 vCPUs (AMD EPYC)."]}